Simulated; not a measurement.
{"formula": "C7H5O2Cl", "space_group": "P-1", "property": "effective masses", "method": {"name": "r²SCAN+rVV10 without spin–orbit coupling or phonons, as the bare bands' conductivity masses, averaged over each edge's carriers at 300 K", "program": "The DFT code and BoltzTraP2 26.3.1"}, "notes": ["A carrier's mass is the harmonic mean over directions.", "The distance to the next band is the least at one k-point, among the states within 0.1 eV of the edge.", "Coordinates of k are in the reciprocal axes of the conventional cell.", "The remaining notes are on the crystal's structure and ground state.", "In a crystal of molecules, the gap in r²SCAN+rVV10 was typically 35 to 45% narrower than by G₀W₀ in our tests."], "structure": {"cell": {"a": 3.7, "b": 5.996, "c": 14.122, "alpha": 91.7, "beta": 94.12, "gamma": 93.64}, "sites": [["C", "2i", 0.1022, 0.1782, 0.2427], ["C", "2i", 0.1671, 0.0363, 0.1675], ["C", "2i", 0.1901, 0.1129, 0.3345], ["C", "2i", 0.3204, 0.8331, 0.1842], ["C", "2i", 0.3399, 0.9102, 0.3531], ["C", "2i", 0.3982, 0.6846, 0.1044], ["C", "2i", 0.4065, 0.7709, 0.2772], ["H", "2i", 0.0189, 0.6648, 0.77], ["H", "2i", 0.1006, 0.0836, 0.0953], ["H", "2i", 0.3465, 0.6387, 0.9687], ["H", "2i", 0.4047, 0.8635, 0.4254], ["H", "2i", 0.4726, 0.3865, 0.7101], ["O", "2i", 0.2756, 0.7462, 0.0202], ["O", "2i", 0.432, 0.4847, 0.8836], ["Cl", "2i", 0.1067, 0.2892, 0.4291]], "relaxed_in": "r²SCAN+rVV10", "starting_structure": "a measured one from the Crystallography Open Database"}, "values": {"electron_mass_mₑ": 4.0, "electron_masses_by_direction_mₑ": {"at 6° from the normal to the ac plane": 2.4, "at 16° from a": 3.6, "at 18° from the normal to the ab plane": 17}, "electron_density_of_states_mass_mₑ": 4.1, "effective_density_of_conduction_states_at_300_K_per_cm3": 2.1e+20, "conduction_bottom_at": "zone-boundary point k = (0, 0.5, 0)", "distance_to_the_next_conduction_band_eV": 0.08, "hole_mass_mₑ": 5.4, "hole_masses_by_direction_mₑ": {"at 3° from a": 2.4, "at 5° from the normal to the ac plane": 9.2, "at 8° from the normal to the ab plane": 31}, "hole_density_of_states_mass_mₑ": 5.9, "effective_density_of_valence_states_at_300_K_per_cm3": 3.6e+20, "valence_top_at": "zone-boundary point k = (0, 0.5, −0.5)", "distance_to_the_next_valence_band_eV": 0.01}, "ground_state": {"method": "r²SCAN+rVV10", "program": "dft", "energy_above_hull_meV_per_atom": 208, "magnetic_order": "none"}, "notes_on_the_results": {"notes": ["The valence band comes within 0.02 eV of its top at the zone-boundary point k = (0, 0.5, 0) too.", "The remaining notes are on the crystal's structure and ground state.", "Its volume ends 6% smaller than in the measured structure from which it began. The calculation leaves out thermal and zero-point expansion."], "on_the_method": {"known_error": "We have no test on crystals of molecules or on bands as narrow as its electrons' and holes', whose masses depend strongly on the functional, and whose real carriers often hop as small polarons."}}, "run_times": {"this_property": ["r²SCAN+rVV10 single point with band energies, 6 runs (30 atoms, 30 k-points): from 7 s (bands at 91 k-points) to 44 s (bands at 320 k-points) on 16 vCPUs, summing to 2.4 min.", "BoltzTraP2, band interpolation and Boltzmann transport (30 atoms, 6 bands, 427 irreducible k-points): 6 s on 4 vCPUs (AMD EPYC).", "Together these used 38 vCPU-minutes."]}}